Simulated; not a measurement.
{"formula": "Cu3Ag", "space_group": "C2/m", "property": "Bader charges", "method": {"name": "r²SCAN, with Bader's analysis of the density", "program": "our DFT code", "known_error": "In our tests on over 100 crystals, our DFT code's and VASP's mean charges of an element differed by 0.01 e in the median, and by about 0.3 e at most, in perchlorates, where our DFT code's match a calculation with all the electrons."}, "notes": ["A Bader charge is not an oxidation state: in a salt it's usually smaller, and in an alloy it also counts how the atoms share the space.", "Our own script averages the atoms' charges, and gives any maximum of the density on a bond between two like atoms of a non-metal or metalloid to those atoms.", "Electrons between the atoms, as in an electride, count as an atom's unless the density has a maximum there."], "caution": "The crystal's structure or ground state is in some doubt; see the notes after the results.", "values": {"mean_charges_e": {"Cu": 0.03, "Ag": -0.08}, "mean_basin_volumes_Å3": {"Cu": 11.9, "Ag": 16.1}}, "structure": {"cell": {"a": 9.378, "b": 2.723, "c": 8.761, "beta": 112.24}, "sites": [["Cu", "4i", 0.1068, 0, 0.1444], ["Cu", "4i", 0.1625, 0, 0.6979], ["Cu", "4i", 0.366, 0, 0.0799], ["Ag", "4i", 0.3963, 0, 0.5891]], "relaxed_in": "r²SCAN", "starting_structure": "a calculated one from the Open Quantum Materials Database"}, "ground_state": {"method": "r²SCAN", "program": "our DFT code", "energy_above_hull_meV_per_atom": 75, "magnetic_order": "none"}, "notes_on_the_results": {"notes": ["The remaining notes are on the crystal's structure and ground state.", "Another structure of this formula, one from OQMD in space group P4/nmm, lies 18 meV per atom below the crystal."]}, "run_times": {"this_property": ["Our DFT code, r²SCAN single point with Bader charges (8 atoms, 900 k-points): 17 s on 16 vCPUs (AMD EPYC)."]}}